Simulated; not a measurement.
{"formula": "C14H14N8NiO2", "space_group": "P2_1/c", "property": "magnetic ground state among collinear orders", "method": {"name": "r²SCAN+rVV10", "program": "dft", "known_error": "On insulators without a U in our tests, it told rightly whether a magnet has a net moment or is an antiferromagnet in 124 of 135, missed measured ordered moments by 0.4 μB on average, and gave an order to 9 of 22 that really have none. Its competing phases and elements may have used any of our builds. Put on one zero, their energies agreed within 0.13 meV per atom in nine of ten, but about one magnetic run in fifty ended in another state."}, "notes": ["The moments are spins alone, and a site's is that within a sphere whose radius is about 0.4 of its atom's shortest bond.", "A label such as N1 counts that element's sites, in the structure's order.", "r²SCAN makes azides too stable beside N₂. So an azide can seem stable though the real one would release energy by giving off N₂.", "Without a U, the gap in r²SCAN+rVV10 of a compound with moments on an open d shell can be several times too narrow."], "caution": "Some of these results are doubtful; see the notes after them.", "structure": {"cell": {"a": 11.571, "b": 8.268, "c": 7.712, "beta": 93.9}, "sites": [["Ni", "2a", 0, 0, 0], ["C", "4e", 0.1226, 0.181, 0.5219], ["C", "4e", 0.203, 0.0642, 0.4844], ["C", "4e", 0.2409, 0.115, 0.9366], ["C", "4e", 0.3059, 0.1113, 0.4163], ["C", "4e", 0.326, 0.2234, 0.8957], ["C", "4e", 0.3715, 0.685, 0.904], ["C", "4e", 0.3921, 0.5108, 0.8628], ["O", "4e", 0.4752, 0.0322, 0.2851], ["N", "4e", 0.0507, 0.5985, 0.2729], ["N", "4e", 0.079, 0.7213, 0.2133], ["N", "4e", 0.1099, 0.6606, 0.6444], ["N", "4e", 0.1391, 0.1614, 0.9947], ["H", "4e", 0.0417, 0.1461, 0.5736], ["H", "4e", 0.1832, 0.5618, 1.0047], ["H", "4e", 0.2522, -0.014, 0.9211], ["H", "4e", 0.291, 0.7235, 0.833], ["H", "4e", 0.3599, 0.7011, 0.0423], ["H", "4e", 0.4055, 0.1796, 0.8457], ["H", "4e", 0.4431, 0.7412, 0.3651]], "relaxed_in": "r²SCAN+rVV10", "starting_structure": "a measured one from the Crystallography Open Database"}, "values": {"magnetic_order": "ferromagnetic", "kind_of_order_is_decided_in_this_method": false, "net_moment_μB_per_formula_unit": 2.0, "magnetisation_T": 0.063, "site_moments_μB": {"Ni": 1.58, "N1": 0.04, "N4": 0.04}, "list_of_orders": [{"order": "spins opposed in none of the Ni–Ni pairs at 5.65 Å and all at 11.57 Å", "energy_meV_per_magnetic_atom": 0.0}, {"order": "parallel spins", "energy_meV_per_magnetic_atom": 0}, {"order": "spins opposed in half of the Ni–Ni pairs at 5.65 Å and none at 11.57 Å", "energy_meV_per_magnetic_atom": 8.2}, {"order": "spins opposed in half of the Ni–Ni pairs at 5.65 Å and all at 11.57 Å", "energy_meV_per_magnetic_atom": 8.3}, {"order": "spins opposed in all of the Ni–Ni pairs at 5.65 Å and all at 11.57 Å", "energy_meV_per_magnetic_atom": 16.7}]}, "ground_state": {"method": "r²SCAN+rVV10", "program": "dft", "energy_above_hull_meV_per_atom": 283}, "notes_on_the_results": {"notes": ["By their coarse meshes of k-points, the list's energies can be several meV off.", "Its volume ends 7% smaller than in the measured structure from which it began. The calculation leaves out thermal and zero-point expansion.", "The magnetic order is undecided, since the lowest states are too close to rank with confidence. One of them has opposed spins and no net moment, and the values are for another.", "This is the lowest state found from seven collinear starts. The list's distances and energies, per Ni, are from rougher runs with fewer k-points, on the structure relaxed from parallel spins. With the full k-points, and relaxed only where that promised a gain, the best other state lies within 0.1 meV per Ni of it. The list leaves out further states, from +16.7 up."]}}